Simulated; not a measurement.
{"compound": "Hf(C12H20N)(C7H7)", "formula": "C19H27HfN", "g_per_mol": 447.9, "ligands_with_charges_guessed_from_their_bond_lengths": {"C12H20N": "CC(C)(C)c1ccc(C(C)(C)C)[n-]1, bound by 4 C and 1 N in the start", "C7H7": "C1=CC=C[CH-]C=C1, bound by 7 C in the start"}, "crystal": "This packing is hypothetical. The start is the measured structure of Zr(C12H20N)(C7H7) (at 100 K, Kreye et al., 2013, doi:10.1039/c2dt32433d; COD 7022359), with its Zr replaced by Hf. A real crystal of the compound, if there is one, may pack or join in another way, which would probably make it less volatile. As it's used here, it's in P2_1/c and is made of molecules, with 4 C19H27HfN in a primitive cell.", "method": "Plane-wave PAW DFT in VASP 6.6.1, at 520 eV, without spin–orbit coupling. rev-vdW-DF2 relaxed the crystal, with its cell and in its starting symmetry unless a mode at Γ proved clearly unstable, and the free molecule. r²SCAN-D4, r²SCAN+rVV10 and, in all but the dearest crystals, PBE0-D4 are single points on those structures. The compound is taken to stay this crystal and to evaporate whole: melting, other crystal forms, the loss of a ligand and decomposition weren't calculated, so a value doesn't show that it can be sublimed. Each molecule is in a cube that keeps it over 9 Å from its images, with a dipole correction. The crystal's k-mesh is 3×2×1 for its energies, in a primitive cell of 6.3×9.4×29.6 Å, and repeats over at least 10.5 Å for its relaxation. PBE0's exact exchange is cut off at 7 Å in both phases. No larger or smaller molecule was tried in the vapour. Its vibrations weren't calculated, so it has no vapour pressure, and the crystal's stability is untested.", "known_errors": ["In a check against measurements, rev-vdW-DF2 met our marks for enthalpies and temperatures, but missed our mark for changes between like compounds. They're mostly halides, carbonyls, cyclopentadienyls and β-diketonates, with no amide or alkoxide. Some vibrations, single points and gases' shapes were redone after its first scores.", "On 69 measured crystals the enthalpy's mean error was 13% in rev-vdW-DF2, 13% in r²SCAN-D4, 19% in r²SCAN+rVV10 and 11% in PBE0-D4, with biases of +8%, +3%, +17% and +3%. Part of that is the measurements', as two of one compound differ by 13% on average, in the 39 that have several. In rev-vdW-DF2 the change between 92 like pairs was off by 14 kJ/mol (81% of its mean size), with the right sign in 40 of the 53 changes of 10 kJ/mol or more.", "On 29, the kelvins at which a measured pressure is reached were off by 8%, 12%, 8% and 12%, in that order of methods, and the pressures by a mean 1.0, 1.6, 1.0 and 1.7 powers of ten. For the 16 metal-organics, hypothetical packings included, log10 of the calculated pressure over the measured one averaged +1.2, +1.9, +0.1 and +2.4, and 9 M(acac)3's entropies of sublimation were 12 to 20% too high, which r²SCAN+rVV10's high enthalpies offset.", "Hypothetical packings were off by 24% in 25 enthalpies and 15% in 6 temperatures, in rev-vdW-DF2. The worst temperature, ZrBr4's, was off by -44%.", "A second DFT program, our DFT code, repeated 44 early crystals' static energies on the same structures. It differed by a mean 1.5% in r²SCAN+rVV10, but was always lower in rev-vdW-DF2: by 4 to 7% for compounds with carbon, and by up to 18% for halides.", "In small crystals, 680 eV (six tested) or finer grids (five) moved the static energies by 0.6% at most. Another 3 Å on the least vacuum and the mesh's least repeat (eleven) moved them by up to 0.3%, or 2% in SbI3. A larger cell for the vibrations moved six crystals' entropies by up to 1.6%, and their lowest optical modes by up to 7%, but in 39 whose first cell had forces of over 0.04 eV/Å it moved the entropy by up to 6%, and in 17 of those a low mode by 10 to 58%. ", "For a random 30 early molecules of over 35 atoms, a longer search of the gas's shapes, from another seed, gained at most 0.6 kJ/mol (0.3% of the static energy). "], "spin": {"net_unpaired_electrons": "0", "about": "No other spin of the crystal's own molecule was calculated."}, "sublimation": [{"change": "Hf(C12H20N)(C7H7), crystal → Hf(C12H20N)(C7H7), gas", "static_energy_kJ_per_mol": {"rev-vdW-DF2": 123.4, "r²SCAN-D4": 105.4, "r²SCAN+rVV10": 127.1, "PBE0-D4": 100.7, "range": "26.4 kJ/mol, 23% of their mean size"}, "enthalpy_at_298_K_kJ_per_mol_guessed_as_2RT_less": {"rev-vdW-DF2": 118.4, "r²SCAN-D4": 100.4, "r²SCAN+rVV10": 122.2, "PBE0-D4": 95.8, "range": "26.4 kJ/mol, 24% of their mean size"}}], "parts_of_the_first_static_energy_kJ_per_mol": {"parting_the_rigid_molecules_in_rev-vdW-DF2": 125.1, "their_relaxing_in_the_gas_in_rev-vdW-DF2": -1.7, "the_D4_term_of_r²SCAN-D4": 70.4, "the_D4_term_of_PBE0-D4": 112.9}, "in_rev-vdW-DF2": {"mean_bonds_Å": {"relaxed_crystal": {"Hf–N": 2.347, "Hf–C": 2.371}, "gas": {"Hf–N": 2.342, "Hf–C": 2.369}}, "crystal": {"density_g_per_cm3": 1.746, "short_contacts_between_molecules_Å": {"C···H": 2.72, "H···H": 2.16, "C···C": 3.41}, "space_group": "P2_1/c", "hall_symbol": "-P 2ybc", "cell_Å_and_degrees": [6.346, 29.567, 9.942, 90.0, 113.968, 90.0], "fractional_sites": "Hf 0.5215 0.8435 0.8569; N 0.3663 0.8999 0.9560; C 0.3840 0.9639 0.6286; C 0.2175 0.9941 0.8014; C 0.0501 0.9244 0.6530; C 0.3399 0.8311 0.1640; C 0.4946 0.9036 0.2968; C 0.7674 0.8405 0.3061; C 0.2740 0.9509 0.7352; C 0.5419 0.8645 0.2096; C 0.6355 0.8288 0.6696; C 0.8115 0.8124 0.8041; C 0.3908 0.8212 0.6126; C 0.7866 0.7856 0.9169; C 0.2634 0.7960 0.6777; C 0.5795 0.7679 0.9225; C 0.3472 0.7726 0.8160; C 0.6858 0.9220 0.9194; C 0.7615 0.8975 0.0547; C 0.4419 0.9237 0.8630; C 0.5613 0.8853 0.0758; H 0.5386 0.9851 0.6826; H 0.2603 0.9833 0.5351; H 0.4341 0.9335 0.5843; H 0.1403 0.9854 0.8794; H 0.0942 0.0156 0.7139; H 0.3742 0.0142 0.8614; H 0.0820 0.8943 0.5982; H 0.9226 0.9459 0.5684; H 0.9752 0.9128 0.7294; H 0.1809 0.8470 0.0853; H 0.3125 0.8199 0.2615; H 0.3746 0.8007 0.1122; H 0.6380 0.9280 0.3350; H 0.4729 0.8902 0.3939; H 0.3360 0.9219 0.2275; H 0.8083 0.8133 0.2448; H 0.7511 0.8251 0.4021; H 0.9135 0.8645 0.3462; H 0.6936 0.8526 0.6078; H 0.9836 0.8263 0.8314; H 0.2876 0.8391 0.5109; H 0.9437 0.7808 0.0166; H 0.0758 0.7982 0.6207; H 0.6008 0.7506 0.0245; H 0.2146 0.7593 0.8490; H 0.7968 0.9364 0.8711; H 0.9396 0.8902 0.1274"}, "gas": {"Hf(C12H20N)(C7H7)": {"search": "The learned potential OrbMol-v2 relaxed 24 shaken starts, with any groups turned, and no other isomer tried. DFT relaxed the shape that it has in the crystal's start, and the potential's lowest. They ended within 0.3 kJ/mol. One ring was then turned halfway to its next atom and it was relaxed again, which gained under 0.3 kJ/mol, if anything.", "ligand_atoms_at_bonding_distance": "Hf has 11 C and 1 N", "dipole_D": 2.44, "structure_Å": "Hf 0.265 0.526 0.204; N -0.467 -1.633 -0.333; C 1.360 -0.674 -3.521; C 0.221 -2.888 -3.175; C 2.085 -2.191 -1.650; C -1.347 -2.040 2.427; C -3.194 -2.738 0.880; C -3.258 -0.472 1.966; C 0.886 -1.686 -2.469; C -2.340 -1.545 1.364; C 1.355 2.370 -0.635; C 0.182 2.827 0.049; C 2.355 1.446 -0.178; C -0.307 2.443 1.339; C 2.418 0.752 1.072; C 0.280 1.537 2.286; C 1.497 0.792 2.167; C -1.079 -0.020 -1.841; C -1.998 0.021 -0.749; C -0.165 -1.069 -1.567; C -1.610 -1.006 0.149; H 0.531 -0.338 -4.163; H 2.117 -1.138 -4.173; H 1.811 0.211 -3.045; H -0.130 -3.623 -2.436; H 0.941 -3.383 -3.847; H -0.644 -2.561 -3.775; H 2.603 -1.354 -1.154; H 2.804 -2.698 -2.313; H 1.760 -2.899 -0.875; H -0.665 -2.793 2.006; H -1.895 -2.492 3.269; H -0.740 -1.208 2.817; H -3.920 -2.418 0.117; H -3.749 -3.178 1.725; H -2.552 -3.517 0.441; H -3.787 -0.880 2.841; H -4.020 -0.139 1.243; H -2.681 0.408 2.291; H 1.457 2.703 -1.669; H -0.495 3.446 -0.544; H 3.126 1.187 -0.905; H -1.296 2.824 1.601; H 3.213 0.008 1.157; H -0.313 1.337 3.180; H 1.689 0.075 2.967; H -1.088 0.635 -2.710; H -2.831 0.711 -0.639"}}}, "run_times": ["r²SCAN single point on a molecule, to choose its spin, in VASP (48 atoms): 70 s on 16 vCPUs (AMD EPYC).", "rev-vdW-DF2 relaxation of a crystal and its cell in VASP (192 atoms): 5,543 s on 16 vCPUs (AMD EPYC).", "single points on a crystal, up to r²SCAN+rVV10, in VASP (192 atoms): 1,422 s on 16 vCPUs (AMD EPYC).", "single points on a crystal, up to PBE0, in VASP (192 atoms): 5,806 s on 32 vCPUs (AMD EPYC).", "rev-vdW-DF2 single point on a molecule in its crystal's shape, in VASP (48 atoms): 121 s on 16 vCPUs (Intel Xeon).", "a search of a molecule's shapes, with the learned potential OrbMol-v2 (48 atoms): 263 s on 8 vCPUs (AMD EPYC).", "rev-vdW-DF2 relaxation of a molecule in VASP, 3 runs (48 atoms): 749 to 1,254 s each on 16 vCPUs (AMD EPYC, Intel Xeon).", "single points on a molecule, up to r²SCAN+rVV10, in VASP (48 atoms): 547 s on 16 vCPUs (AMD EPYC).", "single points on a molecule, up to PBE0, in VASP (48 atoms): 675 s on 16 vCPUs (AMD EPYC)."]}